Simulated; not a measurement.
{"formula": "Ta3Nb2W3", "space_group": "Immm", "property": "electric field gradients and quadrupole couplings", "method": {"name": "r²SCAN", "program": "dft", "known_error": "In our tests on 74 crystals, 83 quadrupole couplings of various elements lay typically 10% from the measured ones, and within 25% four times in five, though small ones can be far off."}, "notes": ["The gradients are for atoms at rest. Vzz is the tensor's principal value of largest size. A coupling is the size of eQVzz/h, for the isotope's tabulated quadrupole moment Q (Stone, IAEA, INDC(NDS)-0833, 2021). A site's number counts its element's sites in the structure's order.", "Spin–orbit coupling is left out, which can move the gradients at and beside Ta and W. In our tests it moved some heavy elements' by next to nothing, and Bi's in Bi₂Se₃ by over half.", "We haven't compared a gradient at W1 and W2 with measurement, so the known error doesn't cover it."], "caution": "Some of these results are doubtful; see the notes after them.", "values": {"sites": {"Ta1": {"Vzz_1e21_V_per_m2": 7.03, "asymmetry": 0.3, "isotope": "181Ta", "quadrupole_coupling_size_MHz": 539, "highest_NQR_line_MHz": 114}, "Ta2": {"Vzz_1e21_V_per_m2": 2.38, "asymmetry": 0.33, "isotope": "181Ta", "quadrupole_coupling_size_MHz": 182, "highest_NQR_line_MHz": 38.7}, "Nb": {"Vzz_1e21_V_per_m2": 1.05, "asymmetry": 0.6, "Vzz_axis": "along a", "isotope": "93Nb", "quadrupole_coupling_size_MHz": 8.15, "highest_NQR_line_MHz": 1.32}, "W1": {"Vzz_1e21_V_per_m2": 2.22, "asymmetry": 0.82}, "W2": {"Vzz_1e21_V_per_m2": -3.49, "asymmetry": 0.21}}}, "structure": {"cell": {"a": 4.538, "b": 4.639, "c": 12.979}, "sites": [["Ta", "2a", 0, 0, 0], ["Ta", "4j", 0.5, 0, 0.3778], ["Nb", "4i", 0, 0, 0.2487], ["W", "2c", 0.5, 0.5, 0], ["W", "4j", 0.5, 0, 0.1244]], "relaxed_in": "r²SCAN", "starting_structure": "a calculated one from the Alexandria database"}, "ground_state": {"method": "r²SCAN", "program": "dft", "energy_above_hull_meV_per_atom": 40, "magnetic_order": "none"}, "notes_on_the_results": {"notes": ["By Löwdin's projections, Nb's d orbitals hold 4.41 electrons, and dxy + dx²−y² − (dxz + dyz)/2 − dz² is −0.03, with z along the axis of Vzz. These counts move charge from anions to cations, so they compare only between sites with like neighbours, and to about 0.03 electron. A positive imbalance makes Vzz more positive, but uneven p orbitals, which aren't counted, often outweigh it.", "At Ta1, Ta2, W1 and W2, a coarser mesh of k-points may change the gradient by up to a quarter, or by 0.04 × 10²¹ V/m² where it is small.", "Where the asymmetry is near 1, Vzz's sign and axis say little."]}, "run_times": {"this_property": ["r²SCAN single point with electric field gradients, 2 runs (8 atoms): 12 s (1,536 k-points) and 18 s (3,087 k-points) on 16 vCPUs (AMD EPYC).", "r²SCAN single point (8 atoms, 768 k-points): 33 s on 4 vCPUs (AMD EPYC).", "Together these used 10 vCPU-minutes."]}}